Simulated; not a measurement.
{"formula": "Bi2Se3", "space_group": "C2/m", "property": "refractive index and optical absorption", "method": {"name": "r²SCAN with spin–orbit coupling, by independent particles, with the shift that would give HSE06's gap without the coupling, and without excitons, local fields or phonons", "program": "dft", "known_error": "In our tests it missed 15 measured gaps of compounds of Tl, Pb or Bi by 0.4 eV on average, mostly too low, and eight refractive indices were 4% too high."}, "notes": ["Each transition is smeared by 0.1 eV, which limits how well an onset is placed.", "Local fields would lower the index and the absorption most for light polarised perpendicular to its layers. In our tests on four layered semiconductors, that index less the one within the layers was 0.2 to 0.6 too high, so a large birefringence may be half the real one, and a small one many times too small or of the wrong sign.", "The remaining notes are on the crystal's structure and ground state.", "A crystal with this formula and space group has been made, but this one began from another, predicted structure, and needn't have the same arrangement of atoms.", "The ground state's two gaps alone don't show whether spin–orbit coupling has inverted the bands.", "Without spin–orbit coupling, the gap in r²SCAN+rVV10 of a compound of Pb, Bi or Po can be far wider than the real one, as it is in PbTe and Bi₂Te₃.", "With spin–orbit coupling a gap in r²SCAN+rVV10 is usually too narrow, unless the bands are inverted, so it needn't be nearer the real one than the gap without."], "values": {"refractive_index_at_long_wavelengths": 4.1, "electronic_permittivity": 16.8, "refractive_index_at_589_nm": 4.58, "refractive_index_at_589_nm_by_polarisation": {"at 41° from a": 4.24, "along b": 4.85, "at 47° from c": 4.67}, "birefringence_at_long_wavelengths": 0.413, "birefringence_at_589_nm": 0.61, "abbe_number": null, "onset_of_direct_absorption_at_1_per_μm_eV": 0.92, "onset_above_band_gap_eV": 0.08, "onset_of_direct_absorption_at_10_per_μm_eV": 1.33, "direct_absorption_at_589_nm_per_μm": 40, "efficiency_of_an_ideal_solar_cell_0.5_μm_thick_by_direct_absorption_percent": 26.0}, "measured": ["Measured on Bi2Se3 (R-3m): electronic permittivity 29 (in the basal plane, 298 K, free-carrier (Drude) part separated, infrared reflectance oscillator fit).", "Measured on Bi2Se3 (phase not stated): electronic permittivity 29 (in the basal plane, 15 K, infrared reflectance).", "Measured on Bi2Se3 (R-3m): electronic permittivity 29 (single crystal, in the basal plane, infrared optics)."], "structure": {"cell": {"a": 14.631, "b": 4.113, "c": 9.936, "beta": 95.4}, "sites": [["Bi", "4i", 0.1193, 0, 0.472], ["Bi", "4i", 0.3125, 0, 0.8677], ["Se", "4i", 0.1261, 0, 0.9515], ["Se", "4i", 0.273, 0, 0.3394], ["Se", "4i", 0.4671, 0, 0.6913]], "relaxed_in": "r²SCAN+rVV10", "starting_structure": "a calculated one from the Open Quantum Materials Database"}, "ground_state": {"method": "r²SCAN+rVV10", "program": "dft", "energy_above_hull_meV_per_atom": 33, "magnetic_order": "none"}, "notes_on_the_results": {"notes": ["Every transition is moved up by 0.22 eV, which without the coupling would make the least direct gap 1.37 eV, as in HSE06. The coupling narrows r²SCAN's least direct gap by 0.52 eV, to 0.64 eV, which the shift makes 0.86 eV. It narrows r²SCAN's band gap by 0.52 eV, and the same change turns the 1.36 eV in HSE06 into 0.84 eV.", "The polarisations' onsets lie close together: their spread, from where one reaches 1 per μm to where all do, is 0.04 eV.", "Up to 8 eV, the mean ε₂, smoothed by 0.1 eV, has a peak of 21 at 2.6 eV.", "Light of 589 nm lies above the direct gap, so the index there is the real part of a complex one, which we haven't tested and which can change fast with the wavelength. The mean index doesn't rise from 656 nm to 486, where it is 4.89 and 4.30, so it has no Abbe number.", "Sunlight (AM1.5G) offers 52.5 mA/cm² above the band gap of 0.84 eV, of which a film 500 nm thick on a mirror, with no reflection at its front, absorbs 50.9. With only the radiative loss of a perfect absorber with that gap, a film's efficiency would be 26.0%.", "Without the coupling, by the same functional and shift, absorption would reach 1 per μm at 1.45 eV, which is 0.09 eV above its band gap of 1.36 eV; the spread between polarisations would be 0.17 eV; at 589 nm the absorption would be 17 per μm and the index 4.97; a film's efficiency would be 30.6%.", "The remaining notes are on the crystal's structure and ground state.", "The crystal lies 33 meV per atom above another structure of this formula, a measured one (COD 9011965) in space group R-3m."]}, "run_times": {"this_property": ["r²SCAN single point, 2 runs (10 atoms): 10 s (36 k-points) and 18 s (120 k-points) on 4 vCPUs (AMD EPYC).", "r²SCAN single point with band energies (10 atoms, 36 k-points, bands at 86 k-points): 11 s on 16 vCPUs (AMD EPYC).", "r²SCAN single point with band energies, 3 runs (10 atoms, 36 k-points): from 8 s (bands at 11 k-points) to 19 s (bands at 44 k-points) on 4 vCPUs (AMD EPYC), summing to 44 s.", "HSE06 single point with band energies (10 atoms, 60 k-points, bands at 9 k-points): 27 s on 16 vCPUs (AMD EPYC).", "r²SCAN+SOC single point with band energies (10 atoms, 36 k-points, with a search for the band edges over many further k-points): 15 s on 16 vCPUs (AMD EPYC).", "r²SCAN+SOC single point with independent-particle optics (10 atoms, 144 k-points, 1,152-point k-mesh for the optics, 262 bands): 8.0 min on 16 vCPUs (AMD EPYC).", "r²SCAN single point with independent-particle optics (10 atoms, 144 k-points, 1,152-point k-mesh for the optics, 131 bands): 52 s on 16 vCPUs (AMD EPYC).", "r²SCAN single point with independent-particle optics (10 atoms, 60 k-points, 131 bands, k·p interpolation between the k-points): 54 s on 4 vCPUs (AMD EPYC).", "Together these used 2.7 vCPU-hours."]}}